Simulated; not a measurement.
{"formula": "Y3ZrAl8", "space_group": "P3m1", "property": "electric field gradients and quadrupole couplings", "method": {"name": "r²SCAN", "program": "dft", "known_error": "In our tests on 74 crystals, 83 quadrupole couplings of various elements lay typically 10% from the measured ones, and within 25% four times in five, though small ones can be far off."}, "notes": ["The gradients are for atoms at rest. Vzz is the tensor's principal value of largest size. A coupling is the size of eQVzz/h, for the isotope's tabulated quadrupole moment Q (Stone, IAEA, INDC(NDS)-0833, 2021). A site's number counts its element's sites in the structure's order."], "caution": "Some of these results are doubtful; see the notes after them.", "structure": {"cell": {"a": 5.453, "c": 9.093}, "sites": [["Y", "1a", 0, 0, 0], ["Y", "1a", 0, 0, 0.3674], ["Y", "1b", "1/3", "2/3", 0.5048], ["Zr", "1b", "1/3", "2/3", 0.867], ["Al", "1c", "2/3", "1/3", 0.4371], ["Al", "1c", "2/3", "1/3", 0.9351], ["Al", "3d", 0.4961, 0.5039, 0.1798], ["Al", "3d", 0.8365, 0.1635, 0.6916]], "relaxed_in": "r²SCAN", "starting_structure": "a calculated one from the Alexandria database"}, "values": {"sites": {"Y1": {"Vzz_1e21_V_per_m2": 0.61, "asymmetry": 0.0}, "Y2": {"Vzz_1e21_V_per_m2": -1.37, "asymmetry": 0.0}, "Y3": {"Vzz_1e21_V_per_m2": -3.03, "asymmetry": 0.0}, "Zr": {"Vzz_1e21_V_per_m2": -0.91, "asymmetry": 0.0, "isotope": "91Zr", "quadrupole_coupling_size_MHz": 3.88, "highest_NQR_line_MHz": 1.16}, "Al1": {"Vzz_1e21_V_per_m2": 2.34, "asymmetry": 0.0, "Vzz_axis": "along c", "isotope": "27Al", "quadrupole_coupling_size_MHz": 8.31, "highest_NQR_line_MHz": 2.49}, "Al2": {"Vzz_1e21_V_per_m2": 1.55, "asymmetry": 0.0, "Vzz_axis": "along c", "isotope": "27Al", "quadrupole_coupling_size_MHz": 5.48, "highest_NQR_line_MHz": 1.64}, "Al3": {"Vzz_1e21_V_per_m2": -0.93, "asymmetry": 0.86, "Vzz_axis": "at right angles to c", "isotope": "27Al", "quadrupole_coupling_size_MHz": 3.29, "highest_NQR_line_MHz": 0.889}, "Al4": {"Vzz_1e21_V_per_m2": 0.77, "asymmetry": 0.52, "Vzz_axis": "at 31° to its shortest bond (to Al)", "isotope": "27Al", "quadrupole_coupling_size_MHz": 2.72, "highest_NQR_line_MHz": 0.78}}}, "ground_state": {"method": "r²SCAN", "program": "dft", "energy_above_hull_meV_per_atom": 30, "magnetic_order": "none"}, "notes_on_the_results": {"notes": ["By Löwdin's projections, Al1's p orbital along the axis of Vzz holds 0.61 electrons, and the two across it 0.84 each on average; Al2's p orbital along the axis of Vzz holds 0.64 electrons, and the two across it 0.83 each on average; Al3's p orbital along the axis of Vzz holds 0.84 electrons, and the two across it 0.75 each on average. These counts move charge from anions to cations, so they compare only between sites with like neighbours, and to about 0.03 electron. In our tests such counts followed large changes of a gradient, but not always those of about 10%.", "At Y1, Y2, Y3 and Zr, a coarser mesh of k-points may change the gradient by up to a quarter, or by 0.04 × 10²¹ V/m² where it is small.", "Where the asymmetry is near 1, Vzz's sign and axis say little.", "The remaining notes are on the crystal's structure and ground state.", "Another structure of this formula, one from Alexandria in space group R3m, lies 13 meV per atom below the crystal."]}, "run_times": {"this_property": ["r²SCAN single point with electric field gradients (12 atoms, 972 k-points): 9 s on 16 vCPUs (AMD EPYC).", "r²SCAN single point with electric field gradients (12 atoms, 450 k-points): 31 s on 4 vCPUs (Intel Xeon).", "r²SCAN single point (12 atoms, 450 k-points): 43 s on 4 vCPUs (Intel Xeon).", "Together these used 7.3 vCPU-minutes."]}}